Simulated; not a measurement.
{"formula": "KCO2N5", "space_group": "P2_1/c", "property": "band gap under pressure", "method": {"name": "r²SCAN, from cells of slightly less and more volume with the shape and atoms relaxed, at 0 K", "program": "dft", "known_error": "In our tests of r²SCAN on nine mostly stiff crystals without moments, the gap's dE/d ln V was on average 1.0 eV from the measured one and its dE/dP 7 meV per GPa, though a soft crystal's error per GPa can be many times that."}, "notes": ["The remaining notes are on the crystal's structure and ground state.", "The gap in r²SCAN is typically 20 to 30% too narrow, by our tests."], "caution": "Some of these results are doubtful; see the notes after them.", "structure": {"cell": {"a": 4.799, "b": 13.284, "c": 7.979, "beta": 96.53}, "sites": [["K", "4e", 0.159, 0.1351, 0.258], ["C", "4e", 0.4502, 0.6208, 0.7862], ["O", "4e", 0.2216, 0.1338, 0.8972], ["O", "4e", 0.3549, 0.5155, 0.3287], ["N", "4e", 0.1412, 0.6355, 0.948], ["N", "4e", 0.237, 0.7272, 0.9149], ["N", "4e", 0.2749, 0.5668, 0.8679], ["N", "4e", 0.3633, 0.0771, 0.8201], ["N", "4e", 0.4332, 0.7194, 0.8122]], "relaxed_in": "r²SCAN", "starting_structure": "a measured one from the Crystallography Open Database"}, "values": {"gap_slope_with_pressure_meV_per_GPa": -62.0, "gap_slope_with_log_volume_eV": 0.83, "least_direct_gap_slope_with_log_volume_eV": 0.87, "hydrostatic_bulk_modulus_GPa": 13.4}, "ground_state": {"method": "r²SCAN", "program": "dft", "energy_above_hull_meV_per_atom": 636, "band_gap_eV": 3.08, "magnetic_order": "none"}, "notes_on_the_results": {"notes": ["With 2% less and more volume (steps of 0.02 in ln V), and the shape and atoms relaxed, the pressure changes by +0.29 and −0.25 GPa, which is a bulk modulus of 13.4 GPa. Each 1% of volume changes a by 0.36%, b by 0.25% and c by 0.32%, and the angles too.", "The r²SCAN gap changes by −17 meV when squeezed and by +17 meV when stretched, so dE/d ln V is 0.83 eV and dE/dP is −62.0 meV per GPa.", "The least direct gap changes by −17 meV when squeezed and by +17 meV when stretched, so its dE/d ln V is 0.87 eV and its dE/dP is −64.8 meV per GPa.", "A slope of under 1 eV in the volume is within the method's error, so even its sign is unsure."]}, "run_times": {"this_property": ["r²SCAN relaxation in a fixed cell, 9 runs (36 atoms, 80 k-points): from 30 s (4 steps) to 56 s (9 steps) on 16 vCPUs (AMD EPYC), summing to 6.1 min.", "r²SCAN single point with band energies, 3 runs (36 atoms, 20 k-points, bands at 34 k-points): 9 to 13 s each on 16 vCPUs (AMD EPYC), summing to 34 s.", "Together these used 1.8 vCPU-hours."]}}